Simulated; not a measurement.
{"formula": "HfFeSi", "space_group": "Pnma", "property": "vacancy", "of": {"defect": "Hf vacancy", "charge": 0}, "method": {"name": "r²SCAN supercell, relaxed in a fixed cell", "program": "dft", "known_error": "In 25 pure metals the vacancy's energy was 0.3 eV from the measured one on average and up to 1.1 eV off; no alloy or metallic compound was checked, and of magnetic compounds only two oxides, whose O vacancies were 0.3 and 0.9 eV too high."}, "notes": ["It is in a ferromagnetic supercell of 48 atoms that repeats every 9.7 Å.", "In the compound the chemical potential of Hf is at most its element's, and wherever it is lower, the vacancy costs less by as much.", "The values leave out spin–orbit coupling.", "The remaining notes are on the crystal's structure and ground state.", "r²SCAN can give a metal moments that are too large, or that the real one lacks, and can choose the wrong order."], "values": {"formation_energy_with_its_atom_put_in_its_element_eV": 4.09, "the_same_with_no_atom_moved_eV": 4.29, "element_as": "hcp Hf (space group P6_3/mmc)", "change_of_net_moment_muB": 2.1}, "structure": {"cell": {"a": 6.523, "b": 3.618, "c": 7.575}, "sites": [["Hf", "4c", -0.0339, 0.25, 0.1757], ["Fe", "4c", 0.3687, 0.25, 0.9398], ["Si", "4c", 0.236, 0.25, 0.6265]], "relaxed_in": "r²SCAN", "starting_structure": "a calculated one from the Materials Project"}, "ground_state": {"method": "r²SCAN", "program": "dft", "energy_above_hull_meV_per_atom": 0, "magnetic_order": "ferromagnetic"}, "notes_on_the_results": {"notes": ["Relaxing moves the nearest atoms: 5 Si by 0.11 Å inwards on average; 6 Fe by 0.02 Å outwards on average.", "A learned potential (PET-OMat) gave DFT its first guess, and found no other low minimum by pushing the atoms around this vacancy."]}, "run_times": {"this_property": ["The learned potential PET-OMat, relaxations of a supercell with a vacancy (47 atoms, 1 defect position): 50 s on 16 vCPUs (AMD EPYC).", "r²SCAN relaxation in a fixed cell, 2 runs (3×3×3 k-mesh, spin-polarised): 2.4 min (48 atoms, 4 steps) and 2.6 min (47 atoms, 6 steps) on 16 vCPUs (Intel Xeon).", "r²SCAN single point, 3 runs (spin-polarised): from 24 s (12 atoms, 864 k-points) to 5.3 min (47 atoms, 6×6×6 k-mesh) on 16 vCPUs, summing to 6.9 min.", "r²SCAN single point (12 atoms, 108 k-points, spin-polarised): 31 s on 4 vCPUs (Intel Xeon).", "Together these used 3.4 vCPU-hours.", "Its runs, timed or not, include those on the perfect crystal, but not any shared ones behind its element's energy."]}}